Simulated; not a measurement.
{"formula": "YAuSi", "space_group": "P-6m2", "property": "orbital make-up of the electronic states", "method": {"name": "r²SCAN, with Löwdin's projections of the states", "program": "our DFT code", "known_error": "In our tests on 61 crystals, our DFT code and VASP agreed within 0.05 eV on a centre and 1 point on a share nine times in ten, but another choice of orbitals often changes a share by 10 to 60% of itself, and typically moves a centre by 0.1 eV, or by 0.3 for an early metal's d and 0.7 for a metal's p."}, "notes": ["Our DFT code projects the states on free atoms' orbitals, made orthogonal by Löwdin's method, and our own script averages over energy, so counts and shares are approximate.", "A shell's centre is the mean energy of the middle 80% of its filled states, over all its element's atoms, and its marks are the means around their 10% and 90% points. Its count includes its share of the bonds, so a formally empty shell has one too.", "Energies are from the Fermi level, and states are counted down to −12 eV, or −17 for Y 4d and Si 3p. A shell may have gaps between its marks, so its centre is a mean and needn't be a level. Weight in a distant band can pull a mark far out, and the centre too.", "Densities of states are of both spins, and are converged to about 5%, except beside narrow peaks and in dips. Those at the Fermi level are averaged over about 0.1 eV, so beside a steep edge they take in its tail.", "The rest of the states lies in shells that aren't named, such as most elements' outer s, or in no orbital, as between the atoms. Most metals' empty p shells aren't projected on, so their neighbours' counts and shares take in part of that weight.", "The d shell of Y is wide enough to take in part of the neighbours' states, so its weight in the filled states and at the Fermi level can be too high.", "These states are calculated without spin–orbit coupling, which would split Au 5d."], "caution": "The crystal's structure or ground state is in some doubt; see the notes after the results.", "values": {"filled_shells": {"Y 4d": {"electrons_per_atom": 2.0, "centre_eV": -2.53, "lower_mark_eV": -7.4, "upper_mark_eV": -0.2}, "Au 5d": {"electrons_per_atom": 9.5, "centre_eV": -5.61, "lower_mark_eV": -6.8, "upper_mark_eV": -4.1}, "Si 3p": {"electrons_per_atom": 3.3, "centre_eV": -2.89, "lower_mark_eV": -6.5, "upper_mark_eV": -0.5}}, "states_at_the_fermi_level_per_eV_per_atom": 0.49, "mean_states_per_eV_per_atom_in_ranges_from_the_fermi_level": {"−1.5 to 0 eV": 0.57, "−0.3 to 0 eV": 0.58, "0 to 0.3 eV": 0.39, "0 to 1.5 eV": 0.39}, "shares_at_the_fermi_level_percent": {"Y 4d": 55, "Si 3p": 24, "Au 5d": 7, "the rest": 14}, "states_at_the_fermi_level_per_eV_per_atom_of_its_element": {"Y 4d": 0.8, "Au 5d": 0.1, "Si 3p": 0.35}}, "structure": {"cell": {"a": 4.219, "c": 4.044}, "sites": [["Y", "1a", 0, 0, 0], ["Au", "1d", "1/3", "2/3", 0.5], ["Si", "1f", "2/3", "1/3", 0.5]], "relaxed_in": "r²SCAN", "starting_structure": "a calculated one from the Alexandria database"}, "ground_state": {"method": "r²SCAN", "program": "our DFT code", "energy_above_hull_meV_per_atom": 8, "magnetic_order": "none"}, "notes_on_the_results": {"notes": ["Within 1.5 eV of the Fermi level the density of states, per eV and atom and averaged over about 0.1 eV, is highest (0.71) at −0.40 eV. It stays above half of that from −2.43 to +0.23 eV, which reaches beyond those 1.5 eV. Within 1.5 eV of the Fermi level it is lowest (0.29) at the upper end of that range.", "The remaining notes are on the crystal's structure and ground state.", "The crystal lies 8 meV per atom above another structure of this formula, a measured one (COD 1510299) in space group P6_3mc."]}, "run_times": {"this_property": ["Our DFT code, r²SCAN single point with density of states (3 atoms, 900 k-points, 5,184-point k-mesh for the density of states): 30 s on 4 vCPUs (Intel Xeon)."]}}